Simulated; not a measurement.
{"formula": "Li2PaPd5", "space_group": "I4/mmm", "property": "plasma frequency and Fermi velocity", "method": {"name": "r²SCAN", "program": "The DFT code and BoltzTraP2 26.3.1", "known_error": "In our tests on 28 metals, its plasma frequencies missed the measured ones by 13% in the median and were mostly too high, most of all in the magnets Fe and FeSn, at 1.7 and 2.6 times the measured."}, "notes": ["BoltzTraP2 interpolated the bands from 161 irreducible k-points. The sums over the Fermi surface are at 300 K, without spin–orbit coupling. The plasma frequency is Drude's, unscreened. All electrons are taken to have one mean free path λ, which isn't calculated. Correlations that make electrons heavier are left out.", "In reality an actinide's 5f bands are much changed by spin–orbit coupling and by correlation, which are left out, so these figures are only a rough guide wherever those bands reach the Fermi level.", "The remaining notes are on the crystal's structure and ground state.", "Few compounds of Pa have been made, so a missing competing phase is likelier than usual.", "DFT can miss strong correlation in the 5f bands of protactinium, so the real states at the Fermi level may be quite different."], "values": {"plasma_frequency_eV": 2.64, "rms_fermi_velocity_1e5_m_per_s": 2.98, "resistivity_times_mean_free_path_1e-16_ohm_m2": 23.0, "lowest_plasma_frequency_eV": 2.13, "highest_plasma_frequency_eV": 2.86, "resistivity_times_mean_free_path_along_best_axis_1e-16_ohm_m2": 19.3, "resistivity_times_mean_free_path_along_worst_axis_1e-16_ohm_m2": 37.5}, "structure": {"cell": {"a": 4.142, "c": 14.36}, "sites": [["Li", "4e", 0, 0, 0.2532], ["Pa", "2a", 0, 0, 0], ["Pd", "2b", 0, 0, 0.5], ["Pd", "8g", 0, 0.5, 0.1363]], "relaxed_in": "r²SCAN", "starting_structure": "a calculated one from the Alexandria database"}, "ground_state": {"method": "r²SCAN", "program": "dft", "energy_above_hull_meV_per_atom": 0, "magnetic_order": "none"}, "notes_on_the_results": {"notes": ["The plasma frequency is 2.86 eV in the ab plane and 2.13 along c, with a root mean square of 2.64. On their own k-mesh, these sums have 0.46 states per eV and atom at the Fermi level.", "The resistivity times λ is 19.3 × 10⁻¹⁶ Ω m² in the ab plane and 37.5 along c, with a harmonic mean of 23.0."]}, "run_times": {"this_property": ["r²SCAN single point with band energies, 2 runs (8 atoms, 400 k-points): 16 s (bands at 65 k-points) and 24 s (bands at 161 k-points) on 4 vCPUs (Intel Xeon).", "r²SCAN single point with band energies (8 atoms, 400 k-points, bands at 320 k-points): 11 s on 16 vCPUs (Intel Xeon).", "BoltzTraP2, band interpolation and Boltzmann transport, 2 runs (8 atoms): 5 s (4 bands, 65 irreducible k-points) and 6 s (5 bands, 161 irreducible k-points) on 4 vCPUs (AMD EPYC).", "Together these used 6.3 vCPU-minutes."]}}